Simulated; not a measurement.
{"step": "cyclo[CH2CH2CHCHCH]* → CpH* + H*", "abbreviations": {"CpH": "cyclopentadiene, C5H6"}, "face": "MnP-type RhSi(011)", "about": "Part of a network of reactions for the thermal atomic layer deposition of RhSi on itself. The slab was cut from the crystal at rev-vdW-DF2's lattice (a = 5.570, b = 3.107, c = 6.393 Å), and is 7.0 Å thick, with its lowest 50% of atoms held and Si outermost. In rev-vdW-DF2 it had the lowest surface energy of 38 endings of 9 low-index faces that aren't polar, each in its smallest cell, at chemical potentials midway between those of the film's equilibria with its two neighbouring solids. In rev-vdW-DF2's tests of this slab with Cl, CO and an adatom, a finer k-mesh than the energies' moved an energy of adsorption by up to 0.02 eV (1.2%), and more held layers by 0.05 eV (3.8%), where the percentages are of those energies' mean size. The film is taken to be this form of the crystal, though it may grow in another, or be amorphous.", "method": "Plane-wave PAW DFT in our DFT code. rev-vdW-DF2 made the structures and vibrations, from starts that learned potentials proposed, and r²SCAN+rVV10, optB88-vdW and RPBE are single points on those structures. optB88-vdW is close kin to rev-vdW-DF2, so their agreement shows little, and RPBE has no dispersion, so it binds large fragments too weakly. A star marks what is adsorbed. Each fragment is alone in its cell on a clean face, where a film that grows is crowded and rough. Energies are electronic, with no zero-point energy unless they say so. The slab is Rh48Si48, with its lowest 48 atoms held, in a cell of 1.58 nm² by 25 Å, with a dipole correction. Its k-mesh is 2×2 shifted for structures and 2×2 shifted for energies, which are extrapolated from a Gaussian smearing of 0.2 eV. Each energy had a search for lower electronic states. rev-vdW-DF2's also tested for a magnet, and the other methods have spin only where it found one. Wavenumbers are with the slab held still, so by the reduced mass the stretch of a bond to one of its atoms is too low, by up to about half where that atom is much the lighter. Reactants and products are each at their lowest found, and apart, from runs that aren't among those timed here. Atoms count as bonded within 1.22 times the sum of their covalent radii plus 0.1 Å, and hollows of different stacking aren't told apart.", "search": "The learned potential PET-MAD began 18 scans and 40 guesses with the bonds half made, and refined the lowest, which it also tried at 24 other places. Another learned potential climbed from 32 copies of the lowest tops. DFT tried 4 of the lowest paths, and a lower one may exist. Moves between sites and conformers are taken to be faster than the step. One calculator jumped between all these structures, which is the likely cause of any warning on its trajectory's energy.", "known_errors": ["Against 15 barriers of small molecules on Ru, Rh, Ir and NiAl, derived from measurements (three are those of functionals that match molecular beams, one of them RPBE), the mean absolute error was 0.41 eV (46% of the mean size) in rev-vdW-DF2, 0.50 (55%) in r²SCAN+rVV10, 0.35 (39%) in optB88-vdW and 0.16 (18%) in RPBE. On average rev-vdW-DF2 put the 7 from the gas 0.56 eV (77%) too low, the 5 splittings on the surface 0.29 eV (31%) too low and the 3 recombinations 0.28 eV (22%) too high. In rev-vdW-DF2, 29 differences between them of over 0.2 eV (0.87 on average) were 58% off, and 86% had the right sign. So rev-vdW-DF2 missed our pass mark (0.2 eV and 25%, with differences under 50% off and 85% right in sign). RPBE met it. Trends between faces are barely tested. No measured case had a halogen, a precursor or a large ligand, or was on Mo or a silicide.", "A random 162 steps were searched again on PET-MAD alone, about three times as hard and from another seed. In rev-vdW-DF2 its top was over 0.1 eV lower (about 14% of a typical barrier) in 24, and that much higher in 11. Only 10 of the lower ones were converged saddles that lead to the products, and those were at most 0.5 eV lower.", "As a test of the program alone, VASP made r²SCAN+rVV10 single points on the same structures for 1099 steps of smaller fragments without spin. Its barriers differed from our DFT code's by a mean 0.004 eV (0.6% of their mean size), and by at most 0.03."], "outcome": "The top is a saddle that was converged on DFT's forces, with a negative curvature along its mode. DFT relaxations from its two sides gave the structures before and after it. Those could stop at 0.05 eV/Å, so either may be a shelf and no true minimum.", "top_above_the_reactants_eV": {"rev-vdW-DF2": 0.86, "r²SCAN+rVV10": 0.96, "optB88-vdW": 0.83, "RPBE": 0.92, "range": "0.13 eV, 15% of their mean size (0.13 eV without RPBE)"}, "reaction_energy_eV": {"rev-vdW-DF2": -0.06, "r²SCAN+rVV10": -0.06, "optB88-vdW": -0.11, "RPBE": 0.01, "range": "0.12 eV, of values near zero (0.05 eV without RPBE)", "signs": "too near zero to tell"}, "rates": {"about": "By transition-state theory, at kT/h over the highest in free energy of the top and the two sides, with no tunnelling, diffusion or count of equivalent paths. Where two fragments meet, a constant is per site, and is to be multiplied by both coverages. The adsorbate's atoms vibrate harmonically on a rigid slab, with imaginary modes and those under 50 cm⁻¹ raised to that, which understates the entropy of what is loosely bound.", "°C": [200, 300, 400], "forward": {"rev-vdW-DF2_zero_point_change_to_the_top_eV": -0.15, "rev-vdW-DF2_prefactor_over_the_top_at_300_°C_per_s": "2.1e+13", "log10_rate_constant_per_s": {"rev-vdW-DF2": [5.7, 7.1, 8.1], "r²SCAN+rVV10": [4.6, 6.2, 7.4], "optB88-vdW": [6.0, 7.4, 8.3], "RPBE": [5.1, 6.6, 7.7], "range": [1.4, 1.2, 0.9], "range_without_RPBE": [1.4, 1.2, 0.9]}}, "backward": {"rev-vdW-DF2_zero_point_change_to_the_top_eV": -0.05, "rev-vdW-DF2_prefactor_over_the_top_at_300_°C_per_s": "2.1e+13", "log10_rate_constant_per_s": {"rev-vdW-DF2": [4.1, 5.7, 6.9], "r²SCAN+rVV10": [3.0, 4.8, 6.1], "optB88-vdW": [3.8, 5.5, 6.7], "RPBE": [4.2, 5.8, 7.0], "range": [1.2, 1.0, 0.9], "range_without_RPBE": [1.1, 0.9, 0.8]}}}, "in_rev-vdW-DF2": {"apart": {"cyclo[CH2CH2CHCHCH]*": "C to 1 Rh; C to 1 Si (×2)", "CpH*": "C to 1 Rh (×2); C to 1 Si (×2)", "H*": "H to 1 Si"}, "along_the_path": {"before": {"eV_against_the_top_on_the_structures_mesh": -0.71, "parting_C5–H7_Å": 1.11, "bonded": "C to 1 Rh; C to 1 Si"}, "top": {"eV_against_the_top_on_the_structures_mesh": 0.0, "parting_C5–H7_Å": 1.7, "bonded": "C to 1 Rh; H to 1 Si; C to 1 Si"}, "after": {"eV_against_the_top_on_the_structures_mesh": -0.16, "parting_C5–H7_Å": 2.43, "bonded": "C to 1 Rh; H to 1 Si; C to 1 Si"}}, "at_the_top": {"bonds_to_the_slab_Å": {"C1–Rh(s)": [2.35], "H7–Si(s)": [1.57], "C11–Si(s)": [1.92]}, "own_bonds_Å": {"C1–C3": 1.41, "C3–C5": 1.41, "C5–C8": 1.51, "C1–C11": 1.51, "C8–C11": 1.55}, "bader_charge_e": -0.96, "bader_charges_e": {"C1": -0.09, "C3": -0.05, "C5": -0.03, "C8": 0.03, "C11": -0.59}, "work_function_eV": {"clean": 4.84, "with_it": 4.34}, "d_band_centre_of_the_bonded_atoms_when_clean_eV": -2.08, "largest_move_of_a_slab_atom_Å": 0.22, "wavenumbers_cm-1": "679i 80 128 169 186 217 336 452 579 703 732 767 778 855 863 887 913 934 1000 1021 1051 1065 1142 1204 1244 1280 1369 1385 1397 1683 2860 2952 2973 3066 3089 3114", "structure_Å": "C1 0.00 0.00 1.67; H2 1.05 -0.25 1.53; C3 -0.93 -0.92 2.20; H4 -0.80 -2.01 2.18; C5 -2.01 -0.25 2.79; H6 -2.68 -0.72 3.51; H7 -3.33 -0.37 1.72; C8 -1.77 1.24 2.76; H9 -2.60 1.78 2.26; H10 -1.71 1.65 3.78; C11 -0.42 1.41 2.01; H12 0.34 1.96 2.60; Rh(s) -0.81 -0.36 -0.50; Si(s) -3.16 -0.56 0.17; Si(s) -0.61 2.06 0.22"}}, "run_times": ["a search for a fragment's poses with the learned potential PET-MAD (108 atoms): 693 s on 16 vCPUs (Intel Xeon).", "a search for a step's saddles with the learned potential PET-MAD (108 atoms): 1,034 s on 16 vCPUs (AMD EPYC).", "rev-vdW-DF2 search for a saddle and its ends in our DFT code, with the learned potential PET-MAD choosing the steps, 2 runs (108 atoms): 1,207 to 1,262 s each on 16 vCPUs (Intel Xeon).", "rev-vdW-DF2 relaxation of a slab in our DFT code (96 atoms): 34 s on 16 vCPUs (AMD EPYC).", "rev-vdW-DF2 single point on a slab in our DFT code, with a search for lower electronic states, 3 runs (96 to 108 atoms): 30 to 871 s each on 16 vCPUs (AMD EPYC, Intel Xeon).", "r²SCAN+rVV10 single point on a slab in our DFT code, with a search for lower electronic states, 2 runs (96 to 108 atoms): 138 to 259 s each on 16 vCPUs (AMD EPYC, Intel Xeon).", "optB88-vdW single point on a slab in our DFT code, with a search for lower electronic states, 2 runs (96 to 108 atoms): 26 to 72 s each on 16 vCPUs (AMD EPYC, Intel Xeon).", "RPBE single point on a slab in our DFT code, with a search for lower electronic states, 2 runs (96 to 108 atoms): 19 to 53 s each on 16 vCPUs (AMD EPYC, Intel Xeon).", "searches for saddles and their ends with a learned potential, and not DFT (108 atoms): 26 s on one shared H100.", "rev-vdW-DF2 force constants of an adsorbate by finite differences in our DFT code, 2 runs (108 atoms): 631 to 4,835 s each on 16 vCPUs (AMD EPYC, Intel Xeon)."]}